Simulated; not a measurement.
{"formula": "K3VO2S2", "space_group": "P2_1/c", "property": "relaxed structure and formation energy", "method": {"name": "r²SCAN", "program": "dft", "known_error": "On compounds other than oxides and halides in our tests, it missed measured formation enthalpies by 0.06 eV per atom and volumes by 1.6% on average. Its competing phases and elements may have used any of our builds. Put on one zero, their energies agreed within 0.13 meV per atom in nine of ten, but about one magnetic run in fifty ended in another state."}, "notes": ["A learned potential took the relaxation's first steps, and DFT finished it. No distortion of lower symmetry was looked for, except any that an order of spins or orbitals brings, so the crystal may be unstable against one.", "The hull is built from a list of measured and predicted phases of these elements, in the same method. Most of those were relaxed by a learned potential and then loosely by DFT, which in a few left the potential's cell as it was.", "In our tests the cohesive energies of 22 transition metals missed by 0.4 eV per atom on average, and a compound carries its elements' errors in proportion.", "A label such as K1 counts that element's sites, in the structure's order.", "The formation energy is relative to bcc K, bcc V, O₂ molecules and orthorhombic S₈.", "Our list of phases has no other structure of this formula, so none was compared.", "In a chromate or an alkali metal's vanadate, the gap in r²SCAN can be too wide, as four were by 15 to 23% in our tests."], "structure": {"cell": {"a": 10.552, "b": 7.33, "c": 11.571, "beta": 121.72}, "sites": [["K", "4e", 0.017, 0.1358, 0.3429], ["K", "4e", 0.2698, 0.2188, 0.2105], ["K", "4e", 0.4381, 0.7392, 0.3814], ["V", "4e", 0.1917, 0.7014, 0.5267], ["O", "4e", 0.0237, 0.7167, 0.9137], ["O", "4e", 0.1941, 0.6338, 0.6647], ["S", "4e", 0.2496, 0.0329, 0.9419], ["S", "4e", 0.3575, 0.5757, 0.0877]], "relaxed_in": "r²SCAN", "before_relaxation": {"source": "a calculated one from the Materials Project", "space_group": "P2_1/c", "cell": {"a": 10.706, "b": 7.398, "c": 11.829, "beta": 121.83}, "sites": [["K", "4e", 0.0158, 0.1355, 0.3397], ["K", "4e", 0.269, 0.2247, 0.2065], ["K", "4e", 0.4367, 0.7411, 0.3825], ["V", "4e", 0.1933, 0.6991, 0.5283], ["O", "4e", 0.0246, 0.7158, 0.9146], ["O", "4e", 0.1951, 0.6297, 0.6662], ["S", "4e", 0.2504, 0.0346, 0.9431], ["S", "4e", 0.3606, 0.5807, 0.0911]]}}, "values": {"formation_energy_eV_per_atom": -1.925, "energy_above_hull_meV_per_atom": 0, "cohesive_energy_eV_per_atom": 4.28, "band_gap_eV": 2.64, "gap_is_direct": true, "least_direct_gap_eV": 2.64, "density_g_per_cm3": 2.31, "volume_Å3_per_atom": 23.79, "magnetic_order": "none", "dimensions_of_bonding": 3, "is_polar": false, "nearest_neighbours_Å": {"V–O": 1.66, "V–S": 2.22, "K–O": 2.65}, "neighbours": {"K1": "4 O at 2.70 to 3.12 Å, 3 S (1 at 3.21, 1 at 3.25 and 1 at 3.55 Å) and 1 V at 3.47 Å", "K2": "2 O at 2.67 and 2.68 Å (86° apart) and 4 S at 3.30 to 3.52 Å", "K3": "1 O at 2.65 Å and 5 S at 3.14 to 3.27 Å", "V": "2 O at 1.66 and 1.67 Å (109° apart) and 2 S at 2.22 Å [VO₂S₂ tetrahedron]", "O1": "1 V at 1.67 Å and 4 K at 2.68 to 3.12 Å", "O2": "1 V at 1.66 Å and 3 K (1 at 2.65, 1 at 2.67 and 1 at 2.76 Å)", "S1 and S2": "1 V at 2.22 Å and 6 K at 3.14 to 3.55 Å"}, "shortest_distances_of_other_pairs_Å": {"K–K": 3.75}, "lowest_mixture_of_other_formulas": [{"formula": "K3VOS3", "space_group": "Cmc2_1", "share_of_atoms": 0.5, "formation_energy_eV_per_atom": -1.665, "structure_is_from": "our own calculations"}, {"formula": "K3VO3S", "space_group": "P2_1/m", "share_of_atoms": 0.5, "formation_energy_eV_per_atom": -2.171, "structure_is_from": "the Materials Project"}], "energy_above_that_mixture_meV_per_atom": -7}, "notes_on_the_results": {"notes": ["The relaxed crystal is itself among the listed phases, one from the Materials Project, and the Materials Project or the COD lists a sample in its space group.", "No moments survive from a start with parallel spins.", "The band gap is direct, at the zone-boundary point k = (0.5, 0, 0). Here k is in the reciprocal axes of the conventional cell."]}, "run_times": {"relaxation_and_ground_state": ["The learned potential PET-OMat, first guess at the structure, which DFT may not use (32 atoms): 15 s on 4 vCPUs (AMD EPYC).", "r²SCAN single point, 2 runs (32 atoms): 15 s (18 k-points, spin-polarised) and 18 s (60 k-points) on 16 vCPUs (AMD EPYC).", "r²SCAN relaxation (32 atoms, 18 k-points, 6 steps): 16 s on 16 vCPUs (AMD EPYC).", "r²SCAN single point with band energies, 2 runs (32 atoms, 18 k-points): 13 s (bands at 5 k-points) and 27 s (bands at 60 k-points) on 16 vCPUs (AMD EPYC).", "Together these used 25 vCPU-minutes."]}}